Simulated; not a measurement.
{"series": "Exchange of hydroxide, oxide or water for C₃H₄O₄, to give M(VI) with 1 × malonate, at a net charge of 0", "what_changes": "the element M", "about": "These values are gathered from the members' own records, and the series may have further members that aren't given here. A pair of members is compared in the methods that have both. The methods disagree on it if two put it in opposite orders, each by more than any stated margin, and it's otherwise too close to tell if one is within that margin. Signs are counted likewise. A percentage is null where the mean size is within the margin. Agreement between methods doesn't show that they're right.", "quantities": [{"quantity": "log₁₀ K of exchange, with 12 outer waters", "methods_and_checks": ["Single points in def2-TZVPD and SMD water, with any CCSD(T) in a local approximation (DLPNO) and near its basis limit, on B3LYP-D4's structures and vibrations of the lowest forms that a learned potential proposed, at 25 °C. Any CCSD(T) has ωB97M-V's outer waters. All methods share their arrangements, which scatter by about 6 kJ/mol a solute, so small differences between members may be chance. We found too few measured constants of this sort to check it. As a rough guide, this is the check of our binding constants. Against 553 binding constants that were measured, or follow from measured constants, ωB97M-V's values with 12 outer waters were 2.5 powers of ten off on average (50% of their mean size), with a mean error of +1.8.", {"for": ["Mo", "W"], "about": "The local approximation can err more for a metal's oxo ions than for other species. On seven such reactions it was within 0.04 eV of canonical CCSD(T) for four, and off by 1.0, 2.2 and 2.3 powers of ten for the rest, the last being for HMnO₄'s pKa with no outer waters, which it puts at −2.0 against the canonical −4.3 (about 50% off)."}], "members": [{"member": "Cr", "note": "[CrO₂(OH)₂] + C₃H₄O₄ ⇌ [CrO₂(C₃H₃O₄)(OH)(H₂O)]. Its record lists a doubt.", "ωB97M-V": -6.5, "PBE0-D3(BJ)": -9.3, "r²SCAN-D4": -6.1}, {"member": "Mo", "note": "[MoO₂(OH)₂(H₂O)] + C₃H₄O₄ ⇌ [MoO₂(C₃H₃O₄)(OH)(H₂O)] + H₂O.", "ωB97M-V": 3.1, "PBE0-D3(BJ)": 1.6, "r²SCAN-D4": 2.5}, {"member": "Ru", "note": "[RuO(OH)₄] + C₃H₄O₄ ⇌ [RuO₂(C₃H₃O₄)(OH)(H₂O)] + H₂O. Its record lists a doubt.", "ωB97M-V": 2.5, "PBE0-D3(BJ)": 4.7, "r²SCAN-D4": 3.1}, {"member": "W", "note": "[WO₂(OH)₂(H₂O)₂] + C₃H₄O₄ ⇌ [WO₂(C₃H₃O₄)(OH)(H₂O)] + 2 H₂O.", "ωB97M-V": 1.0, "r²SCAN-D4": 0.1, "CCSD(T)": 1.3}]}, {"quantity": "log₁₀ K of exchange, with no outer waters", "methods_and_checks": ["Single points in def2-TZVPD and SMD water, with any CCSD(T) in a local approximation (DLPNO) and near its basis limit, on B3LYP-D4's structures and vibrations of the lowest forms that a learned potential proposed, at 25 °C. Each species' form was chosen by ωB97M-V, allowing for outer waters, and so needn't be its lowest without them, or in another method. We found too few measured constants of this sort to check it. As a rough guide, this is the check of our binding constants. Against 553 binding constants that were measured, or follow from measured constants, ωB97M-V's values with no outer waters were 9.3 powers of ten off on average (185% of their mean size), with a mean error of +9.3.", {"for": ["Cr", "Mo", "W"], "about": "The local approximation can err more for a metal's oxo ions than for other species. On seven such reactions it was within 0.04 eV of canonical CCSD(T) for four, and off by 1.0, 2.2 and 2.3 powers of ten for the rest, the last being for HMnO₄'s pKa with no outer waters, which it puts at −2.0 against the canonical −4.3 (about 50% off)."}]}, {"quantity": "the product's shortest bond from the centre to that ligand, in Å", "methods_and_checks": ["B3LYP-D4 in C-PCM water, with no outer waters. Each species' form was chosen by ωB97M-V, allowing for outer waters, and so needn't be its lowest without them, or in another method."], "members": [{"member": "Cr", "note": "In [CrO₂(C₃H₃O₄)(OH)].", "B3LYP-D4": 1.793}, {"member": "Mo", "note": "In [MoO₂(C₃H₃O₄)(OH)(H₂O)].", "B3LYP-D4": 2.141}, {"member": "Ru", "note": "In [RuO₂(C₃H₃O₄)(OH)(H₂O)].", "B3LYP-D4": 1.998}, {"member": "W", "note": "In [WO₂(C₃H₃O₄)(OH)(H₂O)].", "B3LYP-D4": 2.017}]}]}